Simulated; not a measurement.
{"formula": "ZnAu2O4", "space_group": "I4_1/amd", "property": "refractive index and optical absorption", "method": {"name": "r²SCAN by independent particles, moved to HSE06's gap, without excitons, local fields, phonons or spin–orbit coupling", "program": "dft", "known_error": "In our tests on 54 crystals with direct gaps over 1.2 eV, it missed the refractive index measured below the gap by 3% on average, while Abbe numbers were about a quarter too high, and absorption near the edge was often only half the measured."}, "notes": ["If p, d or f levels of Au form a band edge, spin–orbit coupling mixes them, which can brighten a weak or forbidden transition, though not one that parity forbids.", "The onsets share the error of HSE06's gap. In our one test on a compound with trivalent Cu, Ag or Au, the mixed-valent AgO, HSE06's gap was a few tenths of an eV narrower than the measured one, though it often overstates other metals' gaps between d levels.", "Coordinates of k are in the reciprocal axes of the conventional cell.", "The remaining notes are on the crystal's structure and ground state.", "The gap of an oxide of Zn, Cd, In or tetravalent Sn in r²SCAN is often half the real one."], "caution": "Some of these results are doubtful; see the notes after them.", "structure": {"origin_choice": 2, "cell": {"a": 5.85, "c": 11.588}, "sites": [["Zn", "4a", 0, 0.75, 0.125], ["Au", "8d", 0, 0, 0.5], ["O", "16h", 0, 0.0238, 0.221]], "relaxed_in": "r²SCAN", "starting_structure": "a guess, made by putting other elements into another crystal's structure, and relaxing or resizing it with learned potentials"}, "values": {"refractive_index_at_long_wavelengths": 2.26, "electronic_permittivity": 5.13, "refractive_index_at_589_nm": 2.38, "refractive_index_at_589_nm_by_polarisation": {"across c": 2.55, "along c": 1.99}, "birefringence_at_long_wavelengths": 0.497, "birefringence_at_589_nm": 0.567, "abbe_number": null, "onset_of_direct_absorption_at_1_per_μm_eV": 3.13, "onset_above_band_gap_eV": 0.65, "onset_of_direct_absorption_at_10_per_μm_eV": 3.63, "direct_absorption_at_589_nm_per_μm": 0, "efficiency_of_an_ideal_solar_cell_0.5_μm_thick_by_direct_absorption_percent": 2.4}, "ground_state": {"method": "r²SCAN", "program": "dft", "energy_above_hull_meV_per_atom": 91, "magnetic_order": "none"}, "notes_on_the_results": {"notes": ["Every transition is moved up by 1.37 eV, which makes the least direct gap 3.13 eV, as in HSE06. The band gap in HSE06 is 2.49 eV, and without phonons nothing is absorbed between the two.", "The transition across r²SCAN's least direct gap, at a point near k = (0.43, 0.29, 0.2), is weak: its Kane energy 2|p|²/m is 0.06 eV, as a mean over polarisations (0.08 across c and 0.01 along c). The first transition at that point whose mean Kane energy is 1 eV or more lies 2.86 eV higher.", "The polarisations' onsets lie close together: their spread, from where one reaches 1 per μm to where all do, is 0.06 eV.", "Up to 10 eV, the mean ε₂, smoothed by 0.1 eV, has peaks of 4.6 at 4.1 eV, 7.8 at 6.0 eV and 4.2 at 9.1 eV.", "The mean index rises by 0.1039 from 656 to 486 nm, for an Abbe number of 13.3, which doesn't count, since with phonons the crystal would absorb some of that light across its indirect gap.", "Sunlight (AM1.5G) offers 6.4 mA/cm² above the band gap of 2.49 eV, of which a film 500 nm thick on a mirror, with no reflection at its front, absorbs 1.2 by direct transitions. With only the radiative loss of a perfect absorber with that gap, a film's efficiency would be 2.4%. With so indirect a gap a real film also absorbs with a phonon's help, as silicon does, and could be far more efficient.", "In hindsight, the test on AgO probably shows no error of HSE06's.", "The remaining notes are on the crystal's structure and ground state.", "The crystal lies 91 meV per atom above another structure of this formula, one from our own calculations in space group C2/m."]}, "run_times": {"this_property": ["HSE06 single point with band energies (14 atoms, 75 k-points, bands at 5 k-points): 21 s on 16 vCPUs (AMD EPYC).", "r²SCAN single point with independent-particle optics (14 atoms, 75 k-points, 117 bands, k·p interpolation between the k-points): 37 s on 4 vCPUs (AMD EPYC).", "r²SCAN single point with independent-particle optics (14 atoms, 75 k-points, 1 k-point for the optics, 21 empty bands): 12 s on 4 vCPUs (AMD EPYC).", "Together these used 8.9 vCPU-minutes."]}}